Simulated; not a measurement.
{"guest": "C", "face": "Mo₃Si(110)", "about": "C on the face and between the atoms under it. That bears on whether it gathers at the face of a growing film of Mo3Si, or is buried in it. The face was cut from the crystal with a = 4.89 Å, with Si outermost.", "coverage": "1 C atom in the cell, or 1.5 on each nm²", "method": "Plane-wave PAW DFT in VASP 6.6.1, with its usual datasets at 450 eV. rev-vdW-DF2 made the structures, from the proposals of the learned potential PET-MAD. RPBE, BEEF-vdW and r²SCAN+rVV10 are single points on those, with all lengths scaled to each one's own lattice. The face is an ideal one, in a small cell with no other defect, and energies are electronic unless they say otherwise. The slab is Mo36Si16, 10.1 Å thick with its lowest 16 atoms held, in a cell of 0.68 nm² by 23.9 Å. Its k-mesh is 3×3 for structures and 4×4 shifted for energies, which are extrapolated from a Gaussian smearing of 0.2 eV, and have a dipole correction. The slab's runs have no spin, and each state was tested for a magnet from one start in rev-vdW-DF2. Against rev-vdW-DF2's, lengths are +0.8% in RPBE, +0.4% in BEEF-vdW, -0.2% in r²SCAN+rVV10. A depth is measured from the surface that a ball of radius 4 Å traces as it rolls over the film's nuclei. An atom is on the face where that is negative, shallow down to 2.15 Å, and deep from there to 4.3 Å.", "search": "PET-MAD relaxed 191 starts of the atom, on the face and under it, and found 19 minima that leave the other atoms on their sites. DFT relaxed the lowest few of each zone, and also started in up to three shallow holes where PET-MAD has no minimum. A zone's state is the lowest that ended there. Any structure in which whole planes of the film had slid was set aside, even if lower, since these values are for the unfaulted film. PET-MAD then tried 34 bands between near minima, and 48 pushes of the atom. A top is the highest saddle that DFT converged on the lowest route that was found between two states, and was followed down on both sides. A route may begin at any site on the face whose depth is less than −0.8 Å, since moves along the face are taken to be easier. A lower state or route may exist, and a hop this near the face needn't have the bulk's barrier. Last, as a test, each buried state with a film atom over 0.6 Å off its clean site was shaken at random, by about 0.08 Å an atom, and relaxed again. One such shake can miss an unstable state.", "known_errors": ["Our check against measurements, mostly quoted ones, had only lone atoms in pure metals, with no halogen and only two on a lattice site. It added the interstitials' zero-point energies. For the deepest H's energy against the enthalpy of solution in the bulk, in 14 cases (H), rev-vdW-DF2 was off by a mean 0.11 eV (24% of their mean size), and by 21% in the changes between them, which met our mark. The first figure is 42% in RPBE, 52% in BEEF-vdW and 23% in r²SCAN+rVV10. For the face's state against the deepest, beside the enthalpy of segregation, in 15 cases (C, S, Si and H), rev-vdW-DF2 was off by a mean 0.29 eV (23% of their mean size), and by 56% in the changes between them, which missed our mark. The first figure is 25% in RPBE, 25% in BEEF-vdW and 30% in r²SCAN+rVV10. Those on a lattice site were off by 0.70 eV (50%) and 0.75 eV (79%), against measurements that we had marked beforehand as weak.", "For the barriers against measured ones, most of which are of diffusion in the bulk and were set beside the inner hop's, in 15 cases (C, H, N and O), rev-vdW-DF2 was off by a mean 0.24 eV (18% of their mean size), and by 34% in the changes between them, which missed our mark. The first figure is 17% in RPBE, 19% in BEEF-vdW and 19% in r²SCAN+rVV10.", "In random samples, the differences between a case's states and tops moved by a mean 0.01 eV (1% of their mean size) and at most 0.10 eV, in 174 cases, with two more k-points each way in rev-vdW-DF2. Lone atoms' formation energies then moved by a mean 0.01 eV (1% of their mean size) and at most 0.14 eV, in 171 cases. The Bader charges' grid wasn't tested.", "Our DFT code, a second code with its own datasets, differed on the energies between states and tops by a mean 0.02 eV (1% of their mean size) and at most 0.14 eV, in 122 cases, and in r²SCAN+rVV10 by a mean 0.02 eV (1% of their mean size) and at most 0.15 eV, in 122 cases. It didn't repeat the formation energies.", "On lattice sites, a larger slab moved those differences in rev-vdW-DF2 by a mean 0.11 eV (13% of their mean size) and at most 0.53 eV, in 18 cases, and the formation energies by a mean 0.09 eV (5% of their mean size) and at most 0.59 eV, in 20 cases.", "Between the atoms, a larger slab moved those differences in rev-vdW-DF2 by a mean 0.08 eV (4% of their mean size) and at most 0.37 eV, in 9 cases, and the formation energies by a mean 0.05 eV (4% of their mean size) and at most 0.20 eV, in 9 cases.", "With three times the starts, on the same potential, 1 of 119 states and 1 of 15 tops were new or over 0.05 eV lower."], "states": {"on the face": {"formation_energy_eV": {"from": "CH4 less 2 H2, in the gas", "rev-vdW-DF2": 2.39, "RPBE": 2.7, "BEEF-vdW": 2.48, "r²SCAN+rVV10": 2.64, "range": "0.31 eV, 12% of their mean size", "signs": "agree"}, "in_rev-vdW-DF2": {"depth_Å": -1.27, "height_over_the_clean_face's_outermost_atoms_Å": 0.75, "nearest_neighbours_Å": {"Mo": [2.01, 2.01], "Si": [2.15, 2.15]}, "bader_charge_e": -1.27, "largest_move_of_a_film_atom_Å": 0.09, "strain_energy_of_the_film_without_its_guests_on_the_structures_mesh_eV": 0.12, "wavenumbers_cm-1": "230 491 546", "it_and_its_neighbours_Å": "C 0.00 0.00 0.75; Mo -1.52 -0.41 -0.50; Mo 1.52 0.41 -0.50; Si -0.59 1.94 0.03; Si 0.59 -1.94 0.03"}}, "shallow": {"formation_energy_eV": {"from": "CH4 less 2 H2, in the gas", "rev-vdW-DF2": 2.45, "RPBE": 2.85, "BEEF-vdW": 2.59, "r²SCAN+rVV10": 2.81, "range": "0.40 eV, 15% of their mean size", "signs": "agree"}, "energy_over_that_on_the_face_eV": {"rev-vdW-DF2": 0.06, "RPBE": 0.15, "BEEF-vdW": 0.11, "r²SCAN+rVV10": 0.17, "range": "0.11 eV, 90% of their mean size", "signs": "agree"}, "in_rev-vdW-DF2": {"depth_Å": 0.05, "height_over_the_clean_face's_outermost_atoms_Å": -0.48, "nearest_neighbours_Å": {"Si": [1.79], "Mo": [1.99, 2.2, 2.25]}, "bader_charge_e": -1.65, "largest_move_of_a_film_atom_Å": 0.92, "strain_energy_of_the_film_without_its_guests_on_the_structures_mesh_eV": 1.71, "wavenumbers_cm-1": "356 435 878", "it_and_its_neighbours_Å": "C 0.00 0.00 -0.48; Si -0.42 1.36 0.62; Mo 0.64 -1.45 -1.68; Mo -2.04 -0.81 -0.59; Mo -0.83 1.23 -2.17"}}, "deep": {"formation_energy_eV": {"from": "CH4 less 2 H2, in the gas", "rev-vdW-DF2": 3.78, "RPBE": 4.18, "BEEF-vdW": 3.94, "r²SCAN+rVV10": 4.2, "range": "0.42 eV, 10% of their mean size", "signs": "agree"}, "energy_over_that_on_the_face_eV": {"rev-vdW-DF2": 1.39, "RPBE": 1.48, "BEEF-vdW": 1.45, "r²SCAN+rVV10": 1.56, "range": "0.17 eV, 12% of their mean size", "signs": "agree"}, "in_rev-vdW-DF2": {"depth_Å": 3.28, "height_over_the_clean_face's_outermost_atoms_Å": -3.89, "nearest_neighbours_Å": {"Si": [1.77], "Mo": [1.95]}, "bader_charge_e": -1.76, "largest_move_of_a_film_atom_Å": 0.71, "strain_energy_of_the_film_without_its_guests_on_the_structures_mesh_eV": 1.95, "wavenumbers_cm-1": "328 404 951", "it_and_its_neighbours_Å": "C 0.00 0.00 -3.89; Si 0.20 -1.36 -2.78; Mo -0.62 1.36 -5.15"}}}, "barriers": {"rates": "By transition-state theory for one atom, at kT/h over the highest in free energy of the top and the two states, with no tunnelling or count of equivalent paths. Only that atom vibrates, harmonically and as in rev-vdW-DF2, with modes under 50 cm⁻¹ raised to that. At a top it has the two modes across its own motion.", "°C": [200, 300, 400], "from the face to the shallow state": {"route": "PET-MAD's route has 3 saddles, of which DFT tried the highest 3. DFT tried the tops of 2 routes.", "inward": {"barrier_eV": {"rev-vdW-DF2": 0.64, "RPBE": 0.7, "BEEF-vdW": 0.66, "r²SCAN+rVV10": 0.78, "range": "0.14 eV, 20% of their mean size"}, "rev-vdW-DF2_zero_point_change_to_the_top_eV": -0.01, "rev-vdW-DF2_prefactor_at_300_°C_per_s": "5.7e+12", "log10_rate_constant_per_s": {"rev-vdW-DF2": [6.1, 7.2, 8.1], "RPBE": [5.4, 6.7, 7.6], "BEEF-vdW": [5.8, 7.0, 7.9], "r²SCAN+rVV10": [4.5, 6.0, 7.0], "range": [1.6, 1.2, 1.1]}}, "outward": {"barrier_eV": {"rev-vdW-DF2": 0.58, "RPBE": 0.55, "BEEF-vdW": 0.55, "r²SCAN+rVV10": 0.61, "range": "0.06 eV, 10% of their mean size"}, "rev-vdW-DF2_zero_point_change_to_the_top_eV": -0.04, "rev-vdW-DF2_prefactor_at_300_°C_per_s": "8.6e+12", "log10_rate_constant_per_s": {"rev-vdW-DF2": [7.1, 8.2, 8.9], "RPBE": [7.4, 8.4, 9.1], "BEEF-vdW": [7.4, 8.4, 9.1], "r²SCAN+rVV10": [6.7, 7.9, 8.7], "range": [0.7, 0.5, 0.4]}}, "top_in_rev-vdW-DF2": {"depth_Å": -0.53, "height_over_the_clean_face's_outermost_atoms_Å": -0.04, "nearest_neighbours_Å": {"Si": [1.81], "Mo": [1.96, 2.16, 2.22]}, "bader_charge_e": -1.51, "largest_move_of_a_film_atom_Å": 0.89, "strain_energy_of_the_film_without_its_guests_on_the_structures_mesh_eV": 1.63, "wavenumbers_cm-1": "334 757", "it_and_its_neighbours_Å": "C 0.00 0.00 -0.04; Si 1.75 0.23 0.36; Mo -1.17 -1.50 -0.53; Mo -1.33 1.63 -0.52; Mo 0.29 0.54 -2.18"}, "minima_on_its_two_sides_in_rev-vdW-DF2": {"outer": {"is": "on the face", "depth_Å": -0.42, "eV_against_the_top_on_the_structures_mesh": -0.59}, "inner": {"is": "on the face", "depth_Å": -0.33, "eV_against_the_top_on_the_structures_mesh": -0.2}}}, "from the shallow state to the deep state": {"route": "PET-MAD's route has 4 saddles, of which DFT tried the highest 1.", "inward": {"barrier_eV": {"rev-vdW-DF2": 1.67, "RPBE": 1.65, "BEEF-vdW": 1.66, "r²SCAN+rVV10": 1.75, "range": "0.10 eV, 6% of their mean size"}, "rev-vdW-DF2_zero_point_change_to_the_top_eV": -0.02, "rev-vdW-DF2_prefactor_at_300_°C_per_s": "6.3e+12", "log10_rate_constant_per_s": {"rev-vdW-DF2": [-4.9, -1.8, 0.4], "RPBE": [-4.6, -1.6, 0.6], "BEEF-vdW": [-4.8, -1.7, 0.5], "r²SCAN+rVV10": [-5.7, -2.5, -0.2], "range": [1.1, 0.9, 0.8]}}, "outward": {"no_single_barrier_or_rate": "On PET-MAD the route passes a minimum 1.1 eV under this state, at a depth of 1.4 Å, from which it has to climb 0.6 eV. If it is that deep, it would hold the atom, and the top's height wouldn't give the time that this way takes.", "top_over_this_state_eV": {"rev-vdW-DF2": 0.34, "RPBE": 0.32, "BEEF-vdW": 0.32, "r²SCAN+rVV10": 0.36, "range": "0.04 eV, 12% of their mean size"}}, "top_in_rev-vdW-DF2": {"depth_Å": 2.63, "height_over_the_clean_face's_outermost_atoms_Å": -3.15, "nearest_neighbours_Å": {"Si": [1.77], "Mo": [1.94, 2.15, 2.15, 2.17]}, "bader_charge_e": -1.69, "largest_move_of_a_film_atom_Å": 0.43, "strain_energy_of_the_film_without_its_guests_on_the_structures_mesh_eV": 1.71, "wavenumbers_cm-1": "539 879", "it_and_its_neighbours_Å": "C 0.00 0.00 -3.15; Si 0.17 1.76 -3.30; Mo -0.56 -1.55 -2.14; Mo 0.84 -0.66 -5.02; Mo -1.94 -0.18 -4.07; Mo 2.02 -0.12 -2.37"}, "minima_on_its_two_sides_in_rev-vdW-DF2": {"outer": {"is": "shallow", "depth_Å": 1.43, "eV_against_the_top_on_the_structures_mesh": -1.32}, "inner": {"is": "deep", "depth_Å": 2.89, "eV_against_the_top_on_the_structures_mesh": -0.03}}}}, "run_times": ["rev-vdW-DF2 single points on a crystal at several volumes in VASP (8 atoms): 710 s on 16 vCPUs (AMD EPYC).", "RPBE single points on a crystal at several volumes in VASP (8 atoms): 120 s on 16 vCPUs (AMD EPYC).", "BEEF-vdW single points on a crystal at several volumes in VASP (8 atoms): 517 s on 16 vCPUs (Intel Xeon).", "r²SCAN+rVV10 single points on a crystal at several volumes in VASP (8 atoms): 455 s on 16 vCPUs (AMD EPYC).", "a search with the learned potential PET-MAD, 6 runs (52 to 53 atoms): 25 to 1,270 s each on 16 vCPUs (AMD EPYC).", "rev-vdW-DF2 relaxation of a slab in VASP, with the learned potential PET-MAD choosing the steps, 17 runs (52 to 53 atoms): 427 to 2,226 s each on 16 vCPUs (AMD EPYC, Intel Xeon).", "rev-vdW-DF2 single point on a slab in VASP, with Bader's charges by critic2, 8 runs (52 to 53 atoms): 481 to 945 s each on 16 vCPUs (AMD EPYC, Intel Xeon).", "RPBE, BEEF-vdW and r²SCAN+rVV10 single points on a slab in VASP, 6 runs (52 to 53 atoms): 1,833 to 3,599 s each on 16 vCPUs (AMD EPYC).", "rev-vdW-DF2 test for spin in VASP (52 atoms): 1,137 s on 16 vCPUs (AMD EPYC).", "rev-vdW-DF2 test for spin, force constants of a guest, and single point without it in VASP, 5 runs (53 atoms): 2,192 to 3,913 s each on 16 vCPUs (AMD EPYC).", "rev-vdW-DF2 search for a saddle in VASP, with the learned potential PET-MAD choosing the steps, 5 runs (53 atoms): 1,596 to 2,370 s each on 16 vCPUs (AMD EPYC, Intel Xeon).", "rev-vdW-DF2 relaxations from a saddle's two sides in VASP, with the learned potential PET-MAD choosing the steps, 2 runs (53 atoms): 967 to 3,380 s each on 16 vCPUs (AMD EPYC).", "rev-vdW-DF2 band between two minima in VASP, with the learned potential PET-MAD choosing the steps (53 atoms): 8,186 s on 32 vCPUs (Intel Xeon).", "rev-vdW-DF2 relaxation of a molecule, and its single points in four functionals, in VASP, 2 runs (2 to 5 atoms): 132 to 153 s each on 16 vCPUs (AMD EPYC)."]}